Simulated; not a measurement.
{"formula": "FeGa3", "space_group": "P4_2/mnm", "property": "the gap's shift by zero-point motion and by warming, and its slope", "method": {"name": "the gap with temperature, starting from the crystal as relaxed in r²SCAN", "program": "VASP 6.6.1; our DFT code; the learned potential PET-OMAD; the learned potential PET-MAD", "settings": {"functional": "r2SCAN"}, "run_in": "r²SCAN", "by_quantity": ["band gap: r²SCAN's gap plus its shift to 300 K, by r²SCAN's harmonic phonons, and in part a learned potential's expansion of a structure that it relaxed and DFT didn't", "slope of the gap with temperature, zero-point shift of the gap: r²SCAN's harmonic phonons, and in part a learned potential's expansion of a structure that it relaxed and DFT didn't"], "in_general": "Second-order perturbation theory (Allen, Heine and Cardona, non-adiabatic) shifts the ground state's band edges by PBEsol's or r²SCAN's harmonic phonons, corrected for long polar waves. Thermal expansion comes from a learned potential, which relaxes the crystal itself, and its effect from the ground state's method. Anharmonicity, spin–orbit coupling and excitons are omitted. PBE's zero-point shifts mostly lie within 25% of measured ones (Miglio and others, 2020), and slopes are usually too gentle. A run that names no functional takes r²SCAN where the tool allows that for the crystal, and otherwise PBEsol. In our tests on 15 crystals, r²SCAN's zero-point shifts were 40% over measured ones at the median. PBEsol's shifts are ABINIT's or Quantum ESPRESSO 7.5's, with our own pseudopotentials. r²SCAN's are VASP's, from displaced supercells. Our scripts join the sums and work out α, the expansion, supercells' force constants and, outside ABINIT, the longest waves."}, "values": {"zero-point_shift_of_the_gap_with_r²SCAN's_phonons_in_meV": -67, "shift_of_the_gap_at_300_K_from_the_static_crystal's_with_r²SCAN's_phonons_in_meV": -134, "change_of_the_gap_with_temperature_near_300_K_with_r²SCAN's_phonons_in_meV/K": -0.338, "change_of_the_gap_with_temperature_near_300_K_at_a_fixed_lattice_with_r²SCAN's_phonons_in_meV/K": -0.402, "zero-point_shift_of_the_gap_at_a_fixed_lattice_with_r²SCAN's_phonons_in_meV": -77, "shift_of_the_gap_at_300_K_at_a_fixed_lattice_with_r²SCAN's_phonons_in_meV": -157, "band_gap_at_300_K_with_r²SCAN's_phonons_in_eV": 0.48, "Fröhlich_coupling_α_of_the_more_strongly_coupled_carrier_with_r²SCAN's_phonons": 0.6}, "structure": {"cell": {"a": 6.185, "c": 6.495}, "sites": [["Fe", "4f", 0.157, 0.157, 0], ["Ga", "4c", 0, 0.5, 0], ["Ga", "8j", 0.3447, 0.3447, 0.2637]], "relaxed_in": "r²SCAN", "starting_structure": "a measured one from the Crystallography Open Database"}, "notes_on_the_results": {"notes": ["The gap with temperature, by the non-adiabatic theory of Allen, Heine and Cardona in VASP, with r²SCAN's electrons and harmonic phonons in the ground state's own cell. Between the ground state's band edges this calculation has a gap of 0.61 eV.", "At a fixed lattice, zero-point motion moves the valence edge (at A) by +39 meV and the conduction edge (at a point near k = (0, 0, 0.39)) by −37, and so the gap by −77. At 300 K these are +74, −83 and −157 meV.", "For comparison, the long-range field of polar phonons alone would bind a hole by 21 meV (α = 0.6, with ⟨√m⟩² = 2.4 electron masses), and an electron by 14 meV (α = 0.4, with ⟨√m⟩² = 1 electron masses). That is Fröhlich's αħω, with ε∞ = 22.3, ε₀ = 39.5 and a mean polar phonon of 34 meV. The Born charges and ε∞ are by perturbation theory in our DFT code, with r²SCAN.", "The phonons' mean energy is 23 meV. The atoms' root mean square displacements along one axis at 0 and 300 K are, in pm: Fe 3.6 and 5.9; Ga 4.3 and 8.6.", "The thermal expansion is by the quasi-harmonic approximation to first order, in the learned potential PET-OMAD, on a structure that the potential relaxed and DFT didn't. Put on the ground state's own cell, it changes the volume by +0.50% at 0 K and +1.15% at 300 K, by which temperature it has changed a by +0.29% and c by +0.57%. In r²SCAN that moves the gap by +10 and +23 meV, with a slope of +0.064 meV/K near 300 K. A second learned potential, PET-MAD, gives its own expansion, likewise of a structure that it relaxed, by which the gap in r²SCAN moves by +10 and +23 meV, with a slope of +0.063 meV/K. Such potentials' expansions are typically 10 to 20% off measurement, and they often err on which axis expands more.", "In all, the gap lies −67 meV from the static crystal's at 0 K, and −134 meV at 300 K. Near 300 K it changes by −0.338 meV/K: −0.402 by vibrations and +0.064 by expansion. With r²SCAN's static gap of 0.61 eV, that leaves 0.48 eV at 300 K.", "The phonons were calculated in one supercell, of 64 atoms and with one wave vector for its electrons, and interpolated to a mesh of 12×12×12, with a correction for longer polar waves. Halving that mesh moves the shifts at 0 and 300 K by 2 and 0 meV, and the slope by 0.01 meV/K. The conduction edge's shift was taken 0.06 Å⁻¹ from it, at the nearest point that the sums' meshes hold, which makes it less sure."], "on_the_method": {"caveats": ["A second learned potential, PET-MAD, gives its own expansion, likewise of a structure that it relaxed, by which the gap in r²SCAN moves by +10 and +23 meV, with a slope of +0.063 meV/K. Such potentials' expansions are typically 10 to 20% off measurement, and they often err on which axis expands more."]}}, "run_times": {"this_calculation": ["Our DFT code, r²SCAN single point, 8 runs (16 atoms): from 12 s to 25 s (both of those: 150 k-points) on 4 vCPUs, summing to 2.7 min.", "Our DFT code, r²SCAN DFPT permittivity and Born charges with their ground state (16 atoms, 5×5×5 k-mesh, 10×10×10 k-mesh for the field's response in a reduced basis): 6.2 min on 16 vCPUs (Intel Xeon).", "The learned potential PET-OMAD, relaxation, and quasi-harmonic phonons in supercells (16-atom unit cell): 1.9 min on 4 vCPUs (AMD EPYC).", "Our DFT code, r²SCAN single point with band energies, 7 runs (16 atoms, 5×5×5 k-mesh, bands at 55 k-points): 8 to 16 s each on 16 vCPUs, summing to 75 s.", "Our DFT code, r²SCAN single point with band energies (16 atoms, 5×5×5 k-mesh, bands at 1 k-point): 25 s on 4 vCPUs (Intel Xeon).", "The learned potential PET-MAD, relaxation, and quasi-harmonic phonons in supercells (16-atom unit cell): 3.0 min on 4 vCPUs (AMD EPYC)."]}}